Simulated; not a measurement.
{"formula": "Mg3Pt4Al7", "space_group": "C2/m", "property": "plasma frequency and Fermi velocity", "method": {"name": "r²SCAN", "program": "The DFT code and BoltzTraP2 26.3.1", "known_error": "In our tests on 28 metals, its plasma frequencies missed the measured ones by 13% in the median and were mostly too high, most of all in the magnets Fe and FeSn, at 1.7 and 2.6 times the measured."}, "notes": ["BoltzTraP2 interpolated the bands from 5201 irreducible k-points. The sums over the Fermi surface are at 300 K, without spin–orbit coupling. The plasma frequency is Drude's, unscreened. All electrons are taken to have one mean free path λ, which isn't calculated. Correlations that make electrons heavier are left out."], "structure": {"cell": {"a": 14.537, "b": 4.109, "c": 9.291, "beta": 121.21}, "sites": [["Mg", "2a", 0, 0, 0], ["Mg", "4i", 0.3124, 0, 0.3054], ["Pt", "4i", 0.1114, 0, 0.8209], ["Pt", "4i", 0.3275, 0, 0.7227], ["Al", "2c", 0, 0, 0.5], ["Al", "4i", 0.1626, 0, 0.4218], ["Al", "4i", 0.3165, 0, 0.9825], ["Al", "4i", 0.4921, 0, 0.7077]], "relaxed_in": "r²SCAN", "starting_structure": "a calculated one from the Alexandria database"}, "values": {"plasma_frequency_eV": 4.71, "rms_fermi_velocity_1e5_m_per_s": 6.67, "resistivity_times_mean_free_path_1e-16_ohm_m2": 16.0, "lowest_plasma_frequency_eV": 3.7, "highest_plasma_frequency_eV": 5.9, "resistivity_times_mean_free_path_along_best_axis_1e-16_ohm_m2": 11.0, "resistivity_times_mean_free_path_along_worst_axis_1e-16_ohm_m2": 23.1}, "ground_state": {"method": "r²SCAN", "program": "dft", "energy_above_hull_meV_per_atom": 103, "magnetic_order": "none"}, "notes_on_the_results": {"notes": ["The plasma frequency is 5.90 eV along b, 4.25 at 15° from the normal to the bc plane and 3.70 at 15° from c, with a root mean square of 4.71. On their own k-mesh, these sums have 0.32 states per eV and atom at the Fermi level.", "The resistivity times λ is 11.0 × 10⁻¹⁶ Ω m² along b, 18.8 at 7° from the normal to the bc plane and 23.1 at 7° from c, with a harmonic mean of 16.0."]}, "run_times": {"this_property": ["r²SCAN single point with band energies, 14 runs (14 atoms, 200 k-points): from 9 s (bands at 104 k-points) to 67 s (bands at 1,040 k-points) on 16 vCPUs, summing to 5.8 min.", "BoltzTraP2, band interpolation and Boltzmann transport, 4 runs (14 atoms, 8 bands): from 6 s (104 irreducible k-points) to 20 s (1,829 irreducible k-points) on 4 vCPUs (AMD EPYC), summing to 39 s.", "BoltzTraP2, band interpolation and Boltzmann transport (14 atoms, 8 bands, 5,201 irreducible k-points): 89 s on 32 vCPUs (AMD EPYC).", "Together these used 2.4 vCPU-hours."]}}